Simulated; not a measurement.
{"series": "CH2C(O)CHCCH* → CH2CCHCCH* + O* on IrAl(110)", "what_changes": "the layer that covers the face", "about": "These values are gathered from the members' own records, and the series may have further members that aren't given here. A pair of members is compared in the methods that have both. The methods disagree on it if two put it in opposite orders, each by more than any stated margin, and it's otherwise too close to tell if one is within that margin. Signs are counted likewise. A percentage is null where the mean size is within the margin. Agreement between methods doesn't show that they're right.", "quantities": [{"quantity": "the top above the reactants, in eV", "methods_and_checks": ["Plane-wave PAW DFT. rev-vdW-DF2 made the structures and vibrations, from starts that learned potentials proposed, and r²SCAN+rVV10, optB88-vdW and RPBE are single points on those structures. optB88-vdW is close kin to rev-vdW-DF2, so their agreement shows little. RPBE has no dispersion, so it binds large fragments too weakly, to the slab and to each other. A star marks what is adsorbed. Energies are electronic, with no zero-point energy unless they say so. PET-MAD ran with D3 dispersion. A covered cell keeps its whole layer, and no barrier to getting through that is counted. Against 15 barriers of small molecules on Ru, Rh, Ir and NiAl, derived from measurements (three are those of functionals that match molecular beams, one of them RPBE), the mean absolute error was 0.41 eV (46% of the mean size) in rev-vdW-DF2, 0.50 (55%) in r²SCAN+rVV10, 0.35 (39%) in optB88-vdW and 0.16 (18%) in RPBE. On average rev-vdW-DF2 put the 7 from the gas 0.56 eV (77%) too low, the 5 splittings on the surface 0.29 eV (31%) too low and the 3 recombinations 0.28 eV (22%) too high. In rev-vdW-DF2, 29 differences between them of over 0.2 eV (0.87 on average) were 58% off, and 86% had the right sign. So rev-vdW-DF2 missed our pass mark (0.2 eV and 25%, with differences under 50% off and 85% right in sign). RPBE met it. Trends between faces are barely tested. No measured case had a halogen, a precursor or a large ligand, or was on Mo or a silicide. That check is of clean faces. Among spectators only two values were checked, water's binding among O on Ru and CO's barrier to burning among O on Rh (with 0.44 of a layer, against the measured 0.5), and the mean absolute error was 0.18 eV (20% of the mean size) in rev-vdW-DF2, 0.33 (37%) in r²SCAN+rVV10, 0.18 (21%) in optB88-vdW and 0.27 (30%) in RPBE. These are too few for a pass."], "members": [{"member": "none", "rev-vdW-DF2": 1.38, "r²SCAN+rVV10": 1.48, "optB88-vdW": 1.43, "RPBE": 1.47}, {"member": "Al*, 12 in the cell, or 11.7 a nm²", "note": "Its own record lists doubts.", "rev-vdW-DF2": 1.29, "r²SCAN+rVV10": 1.45, "optB88-vdW": 1.22, "RPBE": 1.33}], "agreement": {"margin": 0.05, "all methods but RPBE": {"on_each_member's_sign": {"agree": 2, "disagree": 0}, "on_each_pair's_order": {"agree": 0, "disagree": 0, "too_close_to_tell": 1}}, "all methods": {"on_each_member's_sign": {"agree": 2, "disagree": 0}, "on_each_pair's_order": {"agree": 0, "disagree": 0, "too_close_to_tell": 1}}, "r²SCAN+rVV10 against rev-vdW-DF2": {"on_each_member's_sign": {"agree": 2, "disagree": 0}, "on_each_pair's_order": {"agree": 0, "disagree": 0, "too_close_to_tell": 1}, "mean_difference": 0.13, "mean_absolute_difference_as_percent_of_the_mean_size": 9.7, "mean_absolute_difference_in_changes_between_members_as_percent_of_their_mean_size": 66.7}, "optB88-vdW against rev-vdW-DF2": {"on_each_member's_sign": {"agree": 2, "disagree": 0}, "on_each_pair's_order": {"agree": 1, "disagree": 0}, "mean_difference": -0.01, "mean_absolute_difference_as_percent_of_the_mean_size": 4.5, "mean_absolute_difference_in_changes_between_members_as_percent_of_their_mean_size": 133.3}, "RPBE against rev-vdW-DF2": {"on_each_member's_sign": {"agree": 2, "disagree": 0}, "on_each_pair's_order": {"agree": 1, "disagree": 0}, "mean_difference": 0.065, "mean_absolute_difference_as_percent_of_the_mean_size": 4.9, "mean_absolute_difference_in_changes_between_members_as_percent_of_their_mean_size": 55.6}}}]}